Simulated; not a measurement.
{"formula": "Y3MgPt8", "space_group": "R3m", "property": "Bader charges", "method": {"name": "r²SCAN, with Bader's analysis of the density", "program": "our DFT code", "known_error": "In our tests on over 100 crystals, our DFT code's and VASP's mean charges of an element differed by 0.01 e in the median, and by about 0.3 e at most, in perchlorates, where our DFT code's match a calculation with all the electrons."}, "notes": ["Sites are numbered by element in the order of the structure's list, and are given only where an element's atoms differ by 0.05 e or more.", "A Bader charge is not an oxidation state: in a salt it's usually smaller, and in an alloy it also counts how the atoms share the space.", "Our own script averages the atoms' charges, and gives any maximum of the density on a bond between two like atoms of a non-metal or metalloid to those atoms.", "Electrons between the atoms, as in an electride, count as an atom's unless the density has a maximum there.", "The values leave out spin–orbit coupling."], "values": {"mean_charges_e": {"Y": 1.79, "Mg": 1.56, "Pt": -0.86}, "charges_of_unlike_sites_e": {"Pt1": -0.91, "Pt2": -0.81, "Pt3": -0.86, "Pt4": -0.87}, "mean_basin_volumes_Å3": {"Y": 14.6, "Mg": 6.9, "Pt": 21.1}}, "structure": {"cell": {"a": 5.376, "c": 26.332}, "sites": [["Y", "3a", 0, 0, 0], ["Y", "3a", 0, 0, 0.1275], ["Y", "3a", 0, 0, 0.512], ["Mg", "3a", 0, 0, 0.6356], ["Pt", "3a", 0, 0, 0.3168], ["Pt", "3a", 0, 0, 0.8171], ["Pt", "9b", 0.1668, 0.8332, 0.4006], ["Pt", "9b", 0.1676, 0.8324, 0.9005]], "relaxed_in": "r²SCAN", "starting_structure": "a calculated one from the Alexandria database"}, "ground_state": {"method": "r²SCAN", "program": "our DFT code", "energy_above_hull_meV_per_atom": 38, "magnetic_order": "none"}, "run_times": {"this_property": ["Our DFT code, r²SCAN single point with Bader charges (12 atoms, 500 k-points): 55 s on 4 vCPUs (AMD EPYC)."]}}